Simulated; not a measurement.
{"formula": "TlTaO4", "space_group": "P2/c", "property": "relaxed structure and formation energy", "method": {"name": "r²SCAN", "program": "our DFT code", "known_error": "On oxides and halides in our tests, it missed measured formation enthalpies by 0.07 eV per atom and volumes by 1% on average. Its competing phases and elements may have used any of our builds. Put on one zero, their energies agreed within 0.13 meV per atom in nine of ten, but about one magnetic run in fifty ended in another state."}, "notes": ["A learned potential took the relaxation's first steps, and DFT finished it. No distortion of lower symmetry was looked for, except any that an order of spins or orbitals brings, so the crystal may be unstable against one.", "The values with spin–orbit coupling rest on a further run, with no atom moved. All the others leave it out. In our tests on six compounds, our DFT code and VASP differed by 0.01 eV per atom on average in the coupling's effect on the formation energy.", "The hull is built from a list of measured and predicted phases of these elements, in the same method. Most of those were relaxed by a learned potential and then loosely by DFT, which in a few left the potential's cell as it was.", "In our tests the cohesive energies of 22 transition metals missed by 0.4 eV per atom on average, and a compound carries its elements' errors in proportion.", "Without spin–orbit coupling, which lowers free atoms of Tl, Pb, Bi and Po, the cohesive energy is too high.", "A label such as O1 counts that element's sites, in the structure's order.", "The formation energy is relative to hcp Tl, bcc Ta and O₂ molecules.", "The gap in r²SCAN is typically 20 to 30% too narrow, by our tests."], "structure": {"cell": {"a": 4.98, "b": 5.916, "c": 5.234, "beta": 92.26}, "sites": [["Tl", "2e", 0, 0.1882, 0.25], ["Ta", "2f", 0.5, 0.6716, 0.25], ["O", "4g", 0.2465, 0.1234, 0.6051], ["O", "4g", 0.2922, 0.4034, 0.0554]], "relaxed_in": "r²SCAN", "before_relaxation": {"source": "a calculated one, made by putting other elements into a structure from the Materials Project or the Crystallography Open Database and relaxing it with the learned potential PET-OMat", "space_group": "P2/c", "cell": {"a": 5.03, "b": 6.023, "c": 5.297, "beta": 92.28}, "sites": [["Tl", "2e", 0, 0.1864, 0.25], ["Ta", "2f", 0.5, 0.6692, 0.25], ["O", "4g", 0.2466, 0.1273, 0.6054], ["O", "4g", 0.2949, 0.4028, 0.056]]}}, "values": {"formation_energy_eV_per_atom": -2.156, "energy_above_hull_meV_per_atom": 0, "cohesive_energy_eV_per_atom": 5.72, "band_gap_eV": 2.71, "gap_is_direct": false, "least_direct_gap_eV": 2.94, "density_g_per_cm3": 9.69, "volume_Å3_per_atom": 12.84, "magnetic_order": "none", "formation_energy_with_spin_orbit_eV_per_atom": -2.135, "band_gap_with_spin_orbit_eV": 2.71, "least_direct_gap_with_spin_orbit_eV": 2.94, "dimensions_of_bonding": 3, "is_polar": false, "nearest_neighbours_Å": {"Ta–O": 1.89, "Tl–O": 2.21}, "neighbours": {"Tl": "6 O (2 at 2.21, 2 at 2.22 and 2 at 2.36 Å) [TlO₆ octahedron, angles 77 to 110°]", "Ta": "6 O (2 at 1.89, 2 at 1.99 and 2 at 2.13 Å) [TaO₆ octahedron, uneven bonds, angles 73 to 100°]", "O1": "1 Ta at 1.89 Å and 2 Tl at 2.22 and 2.36 Å", "O2": "2 Ta at 1.99 and 2.13 Å and 1 Tl at 2.21 Å"}, "shortest_distances_of_other_pairs_Å": {"Ta–Ta": 3.31, "Tl–Tl": 3.44, "Tl–Ta": 3.64}, "lowest_mixture_of_other_formulas": [{"formula": "Ta2O5", "space_group": "C2/c", "share_of_atoms": 0.583, "formation_energy_eV_per_atom": -3.09, "structure_is_by_analogy": true}, {"formula": "Tl2O3", "space_group": "Ia-3", "share_of_atoms": 0.417, "formation_energy_eV_per_atom": -0.783, "structure_is_from": "the Materials Project"}], "energy_above_that_mixture_meV_per_atom": -27}, "notes_on_the_results": {"notes": ["Through its 6 O, Tl shares edges with 2 Tl, and corners with 8 Ta. Through its 6 O, Ta shares edges with 2 Ta, and corners with 8 Tl.", "Learned potentials relaxed some other structures of this formula and put them higher, and DFT didn't calculate them. The nearest is in space group Pbcn, and is estimated to lie about 110 meV per atom higher.", "The relaxed crystal is itself among the listed phases, one built by analogy with a form of InTaO₄.", "No moments survive from a start with parallel spins.", "The band gap is indirect, from a point near k = (0.19, 0.5, 0.37) to Γ. The least direct gap lies at a point near k = (0, 0, 0.25). Here k is in the reciprocal axes of the conventional cell."]}, "run_times": {"relaxation_and_ground_state": ["The learned potential PET-MAD, first guess at the structure, which DFT may not use (12 atoms): 16 s on 4 vCPUs (AMD EPYC).", "Our DFT code, r²SCAN single point, 2 runs (12 atoms): 5 s (36 k-points) and 14 s (60 k-points, spin-polarised) on 4 vCPUs (Intel Xeon 6975P-C).", "Our DFT code, r²SCAN single point (12 atoms, 256 k-points): 4 s on 16 vCPUs (AMD EPYC).", "Our DFT code, r²SCAN relaxation (12 atoms, 60 k-points, 7 steps): 24 s on 4 vCPUs (Intel Xeon).", "Our DFT code, r²SCAN single point with band energies, 2 runs (12 atoms, 60 k-points): 8 s (bands at 50 k-points) and 16 s (bands at 148 k-points) on 4 vCPUs (Intel Xeon).", "Our DFT code, r²SCAN+SOC single point with band energies (12 atoms, 36 k-points, bands at 15 k-points): 11 s on 4 vCPUs (AMD EPYC 9R45).", "Together these used 7.3 vCPU-minutes."]}}